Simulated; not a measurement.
{"formula": "Li2PbGeS4", "space_group": "I-42m", "property": "relaxed structure and ground state", "method": {"name": "PBE", "program": "VASP 6.6.1", "in_general": "The crystal is relaxed with density functional theory in VASP, a plane-wave PAW code, using PBE, a GGA functional, with spin. DFT starts from a learned potential's guess (PET-MAD or PET-OMat) where that lies near the starting structure, and from the starting structure too where the guess goes far. A few collinear magnetic orders are tried wherever a moment survives, and the relaxation keeps the starting symmetry unless such an order lowers it. All this is at 0 K, for perfectly ordered crystals, without zero-point energy, spin–orbit coupling, a Hubbard U or long-range dispersion forces. VASP gives the energies, forces and stresses, and our own optimiser moves the atoms and the cell, with the stress corrected for the finite cutoff.", "caveats": ["Spin–orbit coupling, which is left out, may narrow this gap. In our tests on 186 insulators with lead, pooled over methods from PBE and r²SCAN to hybrids and G₀W₀, it took 0.3 eV off the gap in the median, and up to 1.4."]}, "structure": {"cell": {"a": 6.54, "c": 7.989}, "sites": [["Li", "4d", 0, 0.5, 0.25], ["Pb", "2a", 0, 0, 0], ["Ge", "2b", 0, 0, 0.5], ["S", "8i", 0.1979, 0.1979, 0.3385]], "relaxed_in": "PBE", "starting_structure": "a measured one from the Crystallography Open Database", "before_relaxation": {"space_group": "I-42m", "cell": {"a": 6.522, "c": 7.76}, "sites": [["Li", "4d", 0, 0.5, 0.25], ["Pb", "2a", 0, 0, 0], ["Ge", "2b", 0, 0, 0.5], ["S", "8i", 0.197, 0.197, 0.3376]]}}, "values": {"volume_Å3_per_atom": 21.36, "density_g_per_cm3": 4.1, "formation_energy_eV_per_atom": -0.821, "band_gap_eV": 2.2, "least_direct_gap_eV": 2.28, "magnetic_order": "none"}, "measured": ["Measured at an unlisted temperature: a = 6.522 Å and c = 7.760 Å (Aitken et al., Chemistry of Materials, 2001; COD 4002652). The relaxed volume is 3.5% larger. In the measured cell, the relaxed fractional coordinates put every atom within 0.02 Å of its measured place."], "notes_on_the_results": {"notes": ["Relaxed Li₂PbGeS₄: space group I-42m, 8 atoms in the primitive cell, 21.36 Å³ per atom, 4.10 g/cm³", "Neighbours: Li has 4 S at 2.47 Å [LiS₄, with angles of 95 and 147°]. Pb has 8 S (4 at 3.08 and 4 at 3.27 Å) [PbS₈ triangular dodecahedron]. Ge has 4 S at 2.24 Å [GeS₄ tetrahedron]. S has 1 Ge at 2.24 Å, 2 Li at 2.47 Å and 2 Pb at 3.08 and 3.27 Å. The shortest Li–Pb distance is 3.83 Å, Li–Ge 3.83 Å, Li–Li 3.99 Å and Pb–Ge 3.99 Å.", "Formation energy: −0.821 eV per atom, from bcc Li (space group Im-3m), fcc Pb (space group Fm-3m), Ge (space group Fd-3m) and orthorhombic S₈ (space group Fddd).", "Magnetism: no moments survive from a start with parallel spins.", "Band gap (PBE): 2.20 eV, indirect, from the zone-boundary point k = (0.5, 0, 0.5) to a point near k = (0.29, 0.29, 0.57). The least direct gap is 2.28 eV, at a point near k = (0.69, 0, 0.18). Spin–orbit coupling, which is left out, may narrow this gap. In our tests on 186 insulators with lead, pooled over methods from PBE and r²SCAN to hybrids and G₀W₀, it took 0.3 eV off the gap in the median, and up to 1.4. Here k is in the reciprocal axes of the conventional cell."]}, "run_times": {"this_calculation": ["The learned potential PET-MAD, first guess at the structure, which DFT may not use (8 atoms): 10 s on 4 vCPUs (Intel Xeon).", "VASP, PBE single point (8 atoms, 3×3×3 k-mesh, spin-polarised, light settings): 15 s on 16 vCPUs (AMD EPYC).", "The learned potential PET-OMat, finite-difference Hessian to precondition DFT's relaxation, 2 runs (8 atoms): 11 s each on 4 vCPUs (AMD EPYC).", "VASP, PBE relaxation, 2 runs (8 atoms, 3 steps): 29 s (3×3×3 k-mesh) and 51 s (5×5×5 k-mesh) on 16 vCPUs.", "VASP, PBE single point with band energies (8 atoms, 75 k-points, bands at 110 k-points): 58 s on 16 vCPUs (Intel Xeon).", "Together these used 43 vCPU-minutes."]}}